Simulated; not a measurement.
{"material": "amorphous Si₉₂P₈ oxide", "nominal_atomic_percent": {"O": 67.11, "P": 2.63, "Si": 30.26}, "how_its_cells_were_made": "The learned potential PET-MAD-S 1.6 cooled 6 melts of about 100 atoms (starting temperature 4200 to 4500 K) at 93 to 99 K/ps, with its pressure corrected to DFT's, to 45% of their starting temperature, and then to 300 K in a few ps. VASP, in r²SCAN+rVV10 without spin, then relaxed each glass's atoms and volume at 0 K. Springs kept the hot anions from pairing. So fast a quench leaves more disorder than a real glass has, and the composition may really crystallise or unmix.", "cell": "Number 5 of 6. One cell's values scatter about the glass's.", "atoms_in_the_cell": {"O": 68, "P": 4, "Si": 29}, "structure": {"method": "A learned potential's quench, last relaxed in r²SCAN+rVV10 by our DFT code.", "cubic_cell_side_angstrom": 11.538, "positions_angstrom": {"O": [[11.49, 8.25, 1.35], [11.53, 5.41, 4.1], [5.43, 3.93, 1.72], [1.18, 2.1, 7.64], [5.46, 10.61, 8.96], [3.52, 2.42, 0.75], [9.42, 4.78, 8.67], [9.0, 8.99, 4.49], [5.0, 8.55, 1.49], [6.52, 1.43, 6.86], [9.4, 9.9, 1.17], [0.7, 6.76, 10.89], [4.09, 7.32, 5.6], [2.85, 10.6, 8.85], [2.01, 3.96, 3.23], [9.19, 4.92, 5.22], [9.57, 2.65, 7.2], [0.99, 8.93, 9.53], [7.28, 3.31, 8.41], [1.59, 0.07, 5.97], [5.81, 1.31, 1.52], [7.45, 5.63, 1.44], [8.96, 11.29, 8.89], [9.94, 0.31, 11.31], [4.97, 9.15, 3.91], [0.33, 4.21, 9.1], [2.71, 9.54, 4.87], [4.8, 5.77, 8.68], [5.88, 8.13, 8.39], [9.95, 5.13, 1.57], [11.3, 5.05, 6.71], [10.49, 7.25, 5.67], [4.63, 7.43, 10.69], [7.74, 2.97, 1.01], [6.97, 3.79, 5.98], [5.05, 3.43, 7.43], [2.42, 2.52, 5.38], [7.43, 0.87, 10.9], [11.08, 6.81, 8.62], [2.39, 6.46, 3.92], [9.84, 9.42, 7.05], [2.73, 4.19, 8.17], [4.14, 0.9, 10.26], [9.29, 0.22, 6.28], [9.31, 2.27, 9.74], [10.25, 8.52, 10.55], [8.36, 0.5, 1.74], [3.25, 7.96, 8.56], [2.04, 2.49, 10.08], [2.56, 8.01, 0.78], [1.49, 9.2, 7.06], [4.09, 2.35, 3.34], [10.88, 0.21, 2.15], [3.98, 9.95, 11.11], [7.0, 7.23, 5.21], [11.31, 1.83, 5.45], [8.96, 7.41, 0.89], [7.35, 10.08, 7.22], [1.19, 5.92, 1.73], [8.84, 2.34, 4.74], [7.0, 8.29, 2.8], [0.0, 9.63, 5.02], [7.38, 4.03, 3.45], [4.93, 6.73, 3.2], [4.46, 3.49, 10.03], [8.9, 6.7, 3.25], [4.05, 4.64, 4.74], [4.82, 9.7, 6.54]], "P": [[8.92, 6.14, 1.8], [5.5, 8.14, 2.88], [9.76, 11.44, 1.29], [6.46, 2.86, 7.13]], "Si": [[10.22, 8.84, 5.56], [4.14, 8.92, 5.32], [7.96, 7.77, 4.14], [8.84, 10.66, 7.38], [1.13, 7.24, 0.84], [10.61, 5.68, 5.39], [1.33, 5.42, 3.24], [4.28, 4.26, 8.61], [1.41, 10.04, 5.69], [9.77, 1.71, 5.9], [3.15, 3.34, 4.21], [3.9, 6.22, 4.43], [4.69, 2.48, 1.84], [4.66, 7.32, 9.06], [7.03, 4.13, 1.9], [10.93, 5.24, 8.28], [5.91, 9.63, 7.75], [3.52, 2.32, 10.68], [2.18, 9.18, 8.49], [10.07, 8.55, 0.62], [4.13, 10.91, 9.8], [8.88, 0.77, 10.14], [1.25, 1.64, 6.09], [11.49, 7.74, 9.84], [7.3, 1.41, 0.89], [3.99, 8.47, 0.21], [8.92, 3.26, 8.53], [8.14, 3.79, 4.83], [1.54, 3.23, 8.73]]}}, "density": {"method": "The volume that VASP's r²SCAN+rVV10 gave after the learned potential's quench.", "known_error": "It was 4% from the measured density (root mean square) in 45 oxide glasses and dense films.", "g_per_cm3": 2.19}, "thermal_conductivity": {"method": "Calculated by the harmonic theory of Allen and Feldman, in r²SCAN+rVV10 without spin, by our plane-wave PAW DFT code. That relaxed the cell's atoms again at its volume, to 0.003 eV/Å, and found its force constants by perturbation theory, at 500 eV and Γ. They were interpolated to 4×4×4 wavevectors, with the long-ranged forces of the Born charges. A mode's diffusivity sums its couplings to the others by the heat flux, and we gave that sum's delta function a Gaussian's standard deviation of 1.5 meV, which is four spacings of the lower half of the modes. The modes have Bose–Einstein statistics, and the structure is frozen at every temperature. Anharmonicity, the long free paths of sound waves, any electrons' heat and a film's interfaces are left out.", "known_error": "It usually reads low, and it failed its check on films. For about 55 bulk oxide glasses at room temperature, it gave a median 0.8 of the measured value, and 0.65 to 1.1 for eight in ten. About a quarter of those were measured as diffusivities, which we multiplied by our own heat capacities. For 19 oxide and nitride films the median was 0.8 too, but that range was 0.5 to 1.6, and it predicted the changes between one laboratory's films no better than assuming none. In–Zn and In–Ga–Zn oxides read 0.45 to 0.75, and no oxide of Hf or Zr could be checked. Other temperatures are nearly unchecked, and the cold values can be much lower still, as Si₃N₄'s was at 100 K.", "at_300_k_w_per_m_k": 0.857, "along_x_y_and_z_at_300_k_w_per_m_k": [0.832, 0.9, 0.838], "by_temperature_w_per_m_k": {"100 K": 0.432, "150 K": 0.595, "200 K": 0.709, "250 K": 0.793, "300 K": 0.857, "400 K": 0.947, "500 K": 1.01, "600 K": 1.04}}, "dielectric_response": {"method": "Perturbation theory in r²SCAN+rVV10 by our DFT code, on a shifted 2×2×2 mesh, with the ions' part from the harmonic modes at Γ. One soft mode can dominate that part in a cell.", "known_error": "These weren't themselves checked against measurements. In 356 oxide cells both constants were a median 2% above those of a method in VASP, whose static constant erred by about 25% against measured oxides. That one was 1.6 to 1.8 times too high for five of nine films with much La or Zr, and only 0.4 to 0.6 of the four highest measured constants, those of Nb₂O₅, SrTa₂O₆, LaLuO₃ and a bismuth borate.", "electronic_dielectric_constant": 2.12, "static_dielectric_constant": 3.86, "mean_born_charges_e": {"O": -1.56, "P": 3.35, "Si": 3.2}}, "run_times": ["r²SCAN+rVV10 relaxation, perturbation theory with a field and Allen–Feldman sums in our DFT code (101 atoms): 480 s on 16 vCPUs (AMD EPYC)."]}